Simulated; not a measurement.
{"formula": "BiZrSi2O8", "space_group": "I-4m2", "property": "phonon spectrum", "method": {"name": "harmonic phonons by finite displacements in r²SCAN", "program": "Our DFT code for the forces and phonopy 4.13 for the interpolation, with our own scripts for the force constants and sums", "known_error": "In our tests of r²SCAN, 11 of 136 crystals with a measured structure had an imaginary mode, and in 7 crystals whose lowest mode was at 20i to 73i cm⁻¹, VASP's lay within 9 cm⁻¹ of it."}, "notes": ["The force constants are from frozen waves at 4 distinct wavevectors, on a superlattice that is at least 11 Å across.", "The electrons are smeared by 0.15 eV, which weakens any anomaly that comes from the Fermi surface.", "The zone's boundary is listed only where a wave doubles the cell.", "In a metal an imaginary mode can depend on the functional: in our test on a compound without moments, one of about 70i cm⁻¹ in r²SCAN was a real 75 in PBEsol.", "The k-points can move a metal's low modes far: in our tests a denser mesh raised one by half in one metal, and made a large imaginary one real in another.", "The dispersion's lines are in the reciprocal axes of the conventional cell, and run from Γ up to the wave that doubles the primitive cell. A point with * is interpolated, which is least sure for the lowest branches, and can make a real mode imaginary.", "A negative frequency is an imaginary one.", "Wavevectors q are in the reciprocal axes of the conventional cell.", "The vibrations are calculated without spin–orbit coupling, which can shift them with such heavy atoms."], "caution": "Some of these results are doubtful; see the notes after them.", "values": {"has_imaginary_modes": true, "most_imaginary_frequency_cm-1": -223, "most_imaginary_at": "q = (1/2, 1/2, 0)", "highest_frequency_cm-1": 1012, "optical_frequencies_at_gamma_cm-1": [133, 138, 156, 156, 184, 184, 234, 249, 249, 250, 305, 305, 305, 337, 337, 354, 378, 420, 420, 446, 518, 518, 542, 549, 570, 827, 827, 879, 879, 885, 912, 920, 995], "frequencies_at_zone_boundary_cm-1": {"q = (1/2, 1/2, 0)": [-223, 84, 113, 134, 144, 164, 184, 204, 212, 226, 232, 234, 257, 289, 295, 298, 322, 336, 341, 343, 401, 464, 464, 485, 492, 522, 565, 569, 761, 847, 861, 884, 888, 916, 932, 998], "q = (0, 0, 1)": [71, 71, 104, 161, 161, 164, 219, 226, 226, 236, 236, 247, 286, 294, 306, 316, 316, 321, 321, 336, 390, 420, 420, 524, 529, 529, 570, 583, 824, 824, 884, 884, 884, 902, 959, 974], "q = (1/2, 0, 1/2)": [84, 116, 127, 141, 168, 171, 176, 186, 188, 230, 243, 244, 248, 281, 296, 298, 334, 337, 344, 356, 431, 452, 464, 483, 498, 507, 542, 599, 820, 832, 866, 875, 889, 902, 929, 1001]}, "dispersion_cm-1": {"(ζ, 0, 0)": {"ζ = 0": [0, 0, 0, 132, 138, 156, 156, 183, 183, 234, 249, 249, 250, 305, 305, 305, 337, 337, 354, 378, 420, 420, 446, 518, 518, 542, 549, 570, 827, 827, 879, 879, 885, 912, 920, 995], "ζ = 1/12*": [-14, -4, 35, 133, 137, 156, 158, 184, 184, 234, 247, 248, 251, 304, 304, 305, 335, 337, 353, 377, 420, 421, 447, 516, 519, 541, 550, 570, 826, 827, 875, 879, 888, 912, 921, 995], "ζ = 1/2*": [26, 76, 123, 132, 151, 162, 176, 191, 204, 223, 232, 247, 270, 290, 299, 302, 307, 332, 343, 351, 412, 421, 466, 487, 523, 525, 564, 570, 805, 823, 868, 877, 893, 904, 945, 991], "ζ = 1": [71, 71, 104, 161, 161, 164, 219, 226, 226, 236, 236, 247, 286, 294, 306, 316, 316, 321, 321, 336, 390, 420, 420, 524, 529, 529, 570, 583, 824, 824, 884, 884, 884, 902, 959, 974]}, "(ζ, ζ, 0)": {"ζ = 0": [0, 0, 0, 132, 138, 156, 156, 183, 183, 234, 249, 249, 250, 305, 305, 305, 337, 337, 354, 378, 420, 420, 446, 518, 518, 542, 549, 570, 827, 827, 879, 879, 885, 912, 920, 995], "ζ = 1/4*": [22, 51, 81, 132, 144, 147, 168, 185, 198, 221, 232, 246, 259, 292, 298, 307, 327, 329, 346, 365, 410, 437, 462, 495, 506, 532, 562, 569, 792, 835, 870, 873, 895, 914, 927, 996], "ζ = 1/2": [-223, 84, 113, 134, 144, 164, 184, 204, 212, 226, 232, 234, 257, 289, 295, 298, 322, 336, 341, 343, 401, 464, 464, 485, 492, 522, 565, 569, 761, 847, 861, 884, 888, 916, 932, 998]}, "(0, 0, ζ)": {"ζ = 0": [0, 0, 0, 132, 138, 156, 156, 183, 183, 234, 249, 249, 250, 305, 305, 305, 337, 337, 354, 378, 420, 420, 446, 518, 518, 542, 549, 570, 827, 827, 879, 879, 885, 912, 920, 995], "ζ = 1/2*": [82, 82, 140, 140, 141, 165, 188, 188, 203, 246, 256, 256, 267, 272, 295, 295, 319, 351, 351, 351, 433, 453, 453, 499, 499, 511, 532, 616, 833, 833, 881, 881, 890, 901, 937, 984], "ζ = 1": [71, 71, 104, 161, 161, 164, 219, 226, 226, 236, 236, 247, 286, 294, 306, 316, 316, 321, 321, 336, 390, 420, 420, 524, 529, 529, 570, 583, 824, 824, 884, 884, 884, 902, 959, 974]}}, "density_of_states": {"bin_width_cm-1": 100, "percent_of_modes": [5, 18, 18, 14, 11, 10, 0, 1, 14, 7, 1], "percent_imaginary": 0.9}, "mean_frequency_cm-1": null, "zero_point_energy_meV_per_atom": null, "vibrational_entropy_J_per_K_mol_atoms": null, "isochoric_heat_capacity_J_per_K_mol_atoms": null}, "structure": {"cell": {"a": 6.76, "c": 6.11}, "sites": [["Bi", "2a", 0, 0, 0], ["Zr", "2c", 0, 0.5, 0.25], ["Si", "2b", 0, 0, 0.5], ["Si", "2d", 0, 0.5, 0.75], ["O", "8i", 0.1875, 0, 0.6698], ["O", "8i", 0.3259, 0, 0.0661]], "relaxed_in": "r²SCAN", "starting_structure": "a calculated one from the Alexandria database"}, "ground_state": {"method": "r²SCAN", "program": "our DFT code", "energy_above_hull_meV_per_atom": 101, "magnetic_order": "none"}, "notes_on_the_results": {"notes": ["The imaginary modes weren't calculated again with more k-points, although too few can make one where the bands are steep.", "There are imaginary modes at 1 of the 4 wavevectors that were calculated. The lowest calculated mode is 223i cm⁻¹ at q = (1/2, 1/2, 0). It has 80% of its kinetic energy on O and 12% on Si, and moves the atoms mostly perpendicular to c. O moves furthest. So the crystal, as calculated, would distort at 0 K, unless zero-point motion prevents it. Heat can make such a structure stable, which harmonic phonons can't show.", "The sums over the modes don't count as values, since they need every mode to be real. With every imaginary mode, which is 0.9% of all, taken as a real one of the same size, the sums over the zone give a mean frequency of 433 cm⁻¹, a zero-point energy of 80.6 meV per atom, and at 298 K an entropy of 17.1 and a heat capacity of 17.4 J/(K·mol of atoms). The lowest gap in the spectrum runs from 378 to 390 cm⁻¹.", "It's calculated as a metal, without LO–TO splitting, so if the real crystal has a gap, the top of each band of modes may be too low.", "The remaining notes are on the crystal's structure and ground state.", "The ground state's Fermi level lies about 0.7 eV below a gap of about 3.3 eV, with 1 hole between them for every 12 atoms.", "By the formula's charges, its Bi has a partly filled s shell, so in the real crystal those ions may split into two valences and open a gap. In our tests BaBiO₃, SrBiO₃ and BiO₂ were metals with one Bi site, but had gaps in lower forms with two."]}, "run_times": {"this_property": ["Our DFT code, r²SCAN single point (12 atoms, 8×8×8 k-mesh): 25 s on 4 vCPUs (Intel Xeon).", "Our DFT code, r²SCAN single point, 54 runs: from 15 s (12 atoms, 8×8×8 k-mesh) to 2.8 min (24 atoms, 256 k-points) on 16 vCPUs, summing to 30 min.", "phonopy, phonon spectrum and thermal properties from given force constants (12 atoms): 2 s on 4 vCPUs (AMD EPYC).", "phonopy, phonon density of states from given force constants (12 atoms): 2 s on 4 vCPUs (AMD EPYC).", "phonopy, phonon dispersion from given force constants (12 atoms): 2 s on 4 vCPUs (AMD EPYC).", "Together these used 8.1 vCPU-hours."]}}